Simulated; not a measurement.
{"formula": "C6H11NO2", "space_group": "P2_1/c", "property": "relaxed structure and formation energy", "method": {"name": "r²SCAN+rVV10", "program": "dft", "known_error": "On molecular and organic crystals with hydrogen in our tests, none with a Hubbard U, it put 14 formation energies 0.1 eV per atom below their measured enthalpies, and made volumes 5% too small, on average. Its competing phases and elements may have used any of our builds. Put on one zero, their energies agreed within 0.13 meV per atom in nine of ten, but about one magnetic run in fifty ended in another state."}, "notes": ["The hull is built from a list of measured and predicted phases of these elements, in the same method. Most of those were relaxed by a learned potential and then loosely by DFT, which in a few left the potential's cell as it was.", "The formation energy leaves out zero-point energy, which matters with so much hydrogen, and in our tests those of compounds rich in N–H bonds lay 0.06 to 0.19 eV per atom below their measured enthalpies.", "The cohesive energy is relative to free atoms, and not to free molecules.", "An organic compound can lie far above the hull and still keep, since its bonds change only over high barriers.", "The groups are judged by their atoms' distances, and leave out bonds to metals.", "A label such as C1 counts that element's sites, in the structure's order.", "The formation energy is relative to graphite, H₂ molecules, O₂ molecules and N₂ molecules.", "In a crystal of molecules, the gap in r²SCAN+rVV10 was typically 35 to 45% narrower than by G₀W₀ in our tests."], "values": {"formation_energy_eV_per_atom": -0.357, "energy_above_hull_meV_per_atom": 103, "cohesive_energy_eV_per_atom": 4.48, "band_gap_eV": 5.05, "gap_is_direct": false, "least_direct_gap_eV": 5.11, "density_g_per_cm3": 1.39, "volume_Å3_per_atom": 7.69, "magnetic_order": "none", "covalent_groups_of_non_metals_per_formula_unit": {"C6H11NO2": 1}, "dimensions_of_bonding": 0, "is_polar": false, "nearest_neighbours_Å": {"H–O": 0.98, "H–N": 1.03, "C–H": 1.09, "C–O": 1.25}, "neighbours": {"C1": "1 H at 1.09 Å, 1 O at 1.41 Å and 2 C at 1.53 and 1.54 Å", "C2 and C4": "2 H at 1.09 to 1.10 Å (106 to 109° apart) and 2 C at 1.50 to 1.53 Å (C–C–C 104 to 113°)", "C3": "1 H at 1.10 Å, 1 N at 1.46 Å and 2 C at 1.52 and 1.54 Å", "C5": "3 H at 1.09 Å and 1 C at 1.52 Å", "C6": "1 O at 1.25 Å, 1 N at 1.33 Å (O–C–N 125°) and 1 C at 1.50 Å", "H1, H2, H3, H4, H5, H6, H8, H9 and H10": "1 C at 1.09 to 1.10 Å", "H7": "1 N at 1.03 Å, facing 1 O at 1.88 Å (N–H···O 173°)", "H11": "1 O at 0.98 Å, facing 1 O at 1.77 Å (O–H···O 180°)", "O1": "1 H at 0.98 Å and 1 C at 1.41 Å", "O2": "1 C at 1.25 Å", "N": "1 H at 1.03 Å and 2 C at 1.33 and 1.46 Å (C–N–C 114°)"}, "lowest_mixture_of_other_formulas": [{"formula": "NH3·H2O", "space_group": "Pbca", "share_of_atoms": 0.35, "formation_energy_eV_per_atom": -0.675}, {"formula": "CH4", "space_group": "I-43m", "share_of_atoms": 0.25, "formation_energy_eV_per_atom": -0.258, "structure_is_from": "the Materials Project"}, {"formula": "C", "share_of_atoms": 0.25}, {"formula": "H2O", "space_group": "R-3", "share_of_atoms": 0.15, "formation_energy_eV_per_atom": -1.067, "structure_is_from": "the Materials Project"}], "energy_above_that_mixture_meV_per_atom": 103}, "measured": ["Measured at an unlisted temperature: a = 4.588 Å, b = 14.065 Å, c = 10.899 Å and β = 108.21° (Journal of Organic Chemistry, 2011; COD 4026036). The relaxed volume is 7.9% smaller. In the measured cell, the relaxed fractional coordinates put every atom but H within 0.16 Å of its measured place, and every H within 0.31 Å. A measured place of H is often rough, above all where it was found with X-rays, which hardly see H and put it too near the atom that it is bonded to.", "Measured: volume 8.05 Å³/atom (150 K, diffraction).", "Measured: volume 8.11 Å³/atom (293 K, diffraction).", "Measured: volume 8.22 Å³/atom (173 K, diffraction)."], "structure": {"cell": {"a": 4.453, "b": 13.788, "c": 10.472, "beta": 106.94}, "sites": [["C", "4e", 0.0991, 0.2146, 0.1631], ["C", "4e", 0.0952, 0.7221, 0.4833], ["C", "4e", 0.1197, 0.1043, 0.1901], ["C", "4e", 0.1269, 0.077, 0.3311], ["C", "4e", 0.1849, 0.5305, 0.861], ["C", "4e", 0.2882, 0.6308, 0.5065], ["H", "4e", -0.0002, 0.5749, 0.7957], ["H", "4e", 0.0606, 0.2204, 0.9527], ["H", "4e", 0.0344, 0.7473, 0.2751], ["H", "4e", 0.0962, 0.5998, 0.1539], ["H", "4e", 0.1906, 0.5467, 0.9637], ["H", "4e", 0.2439, 0.7139, 1.0074], ["H", "4e", 0.2541, 0.5004, 0.4055], ["H", "4e", 0.3107, 0.1201, 0.4003], ["H", "4e", 0.3309, 0.0765, 0.1685], ["H", "4e", 0.4085, 0.5537, 0.8475], ["H", "4e", 0.4249, 0.197, 0.7644], ["O", "4e", 0.3985, 0.2426, 0.6901], ["O", "4e", 0.4718, 0.1152, 0.8985], ["N", "4e", 0.1606, 0.568, 0.4092]], "relaxed_in": "r²SCAN+rVV10", "before_relaxation": {"source": "a measured one from the Crystallography Open Database", "space_group": "P2_1/c", "cell": {"a": 4.588, "b": 14.065, "c": 10.899, "beta": 108.21}, "sites": [["C", "4e", 0.0823, 0.2125, 0.1688], ["C", "4e", 0.1052, 0.7208, 0.4733], ["C", "4e", 0.1069, 0.1046, 0.1931], ["C", "4e", 0.1207, 0.075, 0.3284], ["C", "4e", 0.1705, 0.5305, 0.8539], ["C", "4e", 0.2928, 0.6309, 0.4996], ["H", "4e", 0.0051, 0.5652, 0.795], ["H", "4e", 0.0272, 0.2244, 0.9727], ["H", "4e", 0.0314, 0.7414, 0.2782], ["H", "4e", 0.0696, 0.5933, 0.157], ["H", "4e", 0.1768, 0.5441, 0.941], ["H", "4e", 0.2362, 0.7235, 0.9885], ["H", "4e", 0.248, 0.5131, 0.4081], ["H", "4e", 0.286, 0.1094, 0.3899], ["H", "4e", 0.2888, 0.0805, 0.1744], ["H", "4e", 0.3611, 0.5491, 0.8419], ["H", "4e", 0.4056, 0.202, 0.7649], ["O", "4e", 0.3756, 0.2446, 0.6983], ["O", "4e", 0.4746, 0.1159, 0.9063], ["N", "4e", 0.1691, 0.5694, 0.4052]]}}, "notes_on_the_results": {"notes": ["DFT reaches this structure both by itself and after a learned potential has taken the relaxation's first steps. No distortion of lower symmetry was looked for, except any that an order of spins or orbitals brings, so the crystal may be unstable against one.", "Its volume ends 8% smaller than in the measured structure from which it began. The calculation leaves out thermal and zero-point expansion.", "The strongest bonds, judged by their lengths, form separate C₆H₁₁O₂N groups, and the shortest contact between those is H–O at 1.77 Å. Between atoms other than H it is O–O at 2.75 Å.", "Another structure of this formula, a measured one (COD 4505016) in space group P-1, made of separate C₆H₁₁O₂N molecules whose atoms are bonded differently, lies 16 meV per atom below the crystal. That structure has a formation energy of −0.374 eV per atom and 7.5 Å³ per atom, and is listed with 40 atoms in its primitive cell. On its own mesh of k-points, that structure's gap is 5.3 eV in r²SCAN+rVV10.", "No moments survive from a start with parallel spins.", "The band gap is indirect, from a point near k = (0.44, 0, 0.11) to Γ. The least direct gap lies at Γ. Here k is in the reciprocal axes of the conventional cell."]}, "run_times": {"relaxation_and_ground_state": ["The learned potential PET-MAD, first guess at the structure, which DFT may not use (80 atoms): 34 s on 4 vCPUs (AMD EPYC).", "r²SCAN+rVV10 single point, 2 runs (80 atoms, 20 k-points, spin-polarised): 8 to 25 s each on 16 vCPUs.", "r²SCAN+rVV10 relaxation, 3 runs (80 atoms): from 11 s (72 k-points, 2 steps) to 29 s (20 k-points, 13 steps) on 16 vCPUs (AMD EPYC), summing to 54 s.", "r²SCAN+rVV10 single point with band energies, 2 runs (80 atoms, 20 k-points): 8 s (bands at 20 k-points) and 50 s (bands at 58 k-points) on 16 vCPUs.", "Together these used 41 vCPU-minutes."]}}